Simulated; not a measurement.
{"formula": "V2O3(SeO3)2", "space_group": "P2_1/c", "property": "point defect", "of": {"defect": "C on O's site", "site": ["O", "4e", 0.0643, 0.537, 0.8412]}, "method": {"name": "r²SCAN+rVV10 supercell at one k-point, searched from several starting structures in PBEsol, relaxed in VASP, given its energies by single points in our DFT code, corrected for its size, and set against HSE06's band edges", "program": "VASP 6.6.1 for the supercells' structures, with our DFT code for their energies, our DFT code for the band edges and the permittivity, and pydefect 0.10.1 for the correction", "known_error": "Twenty-four acceptors' levels were 0.26 eV from measured ones on average, and mostly too deep; formation energies were 0.5 eV off for Schottky and Frenkel pairs, nearly all in halides, and a like calculation of neutral oxygen vacancies was 0.8 eV off. All those tests but the oxygen vacancies' had VASP's energies for the supercells, and not our DFT code's. The cells weren't relaxed again in our DFT code, which would usually change the energies only slightly. A capture's relaxation and emission peak are more sensitive to that."}, "notes": ["The remaining notes are on the crystal's structure and ground state.", "In our tests on thirteen oxides of pentavalent V, the gap in r²SCAN was from 13% narrower than the measured one to 30% wider, and more often wider."], "caution": "Some of these results are doubtful; see the notes after them.", "values": {"host_band_gap_eV": 3.3, "stable_charges": [4, 2, 1, 0], "further_charges_may_be_stable": true, "transition_levels": [{"charges": "+4/+2", "above_valence_band_eV": null, "below_conduction_band_eV": null}, {"charges": "+2/+1", "above_valence_band_eV": 2.25, "below_conduction_band_eV": 1.05, "kind": "electron localised at the defect"}, {"charges": "+1/0", "above_valence_band_eV": null, "below_conduction_band_eV": null}], "formation_energy_with_fermi_level_at_valence_band_top_eV": {"+4": null, "+3": 0.2, "+2": null, "+1": 3.63, "0": 6.62}, "formation_energy_with_fermi_level_in_mid_gap_eV": null, "growth_for_these_energies": {"favours_the_defect": "most", "chemical_potentials_from_elements_at_0_K_eV": {"C": -1.77, "O": -1.19}, "in_equilibrium_with": ["elemental Se", "solid V₂O₅ from our own calculations", "solid CO₂ from the Materials Project"]}, "unpaired_electrons": {"+4": 0, "+2": null, "+1": 1, "0": 0}}, "structure": {"cell": {"a": 7.046, "b": 7.008, "c": 13.91, "beta": 101.2}, "sites": [["V", "4e", 0.0385, 0.1688, 0.4253], ["V", "4e", 0.388, 0.1286, 0.6313], ["Se", "4e", 0.0435, 0.72, 0.3581], ["Se", "4e", 0.4016, 0.6787, 0.6266], ["O", "4e", 0.0643, 0.537, 0.8412], ["O", "4e", 0.0918, 0.6967, 0.4829], ["O", "4e", 0.1708, 0.1707, 0.8932], ["O", "4e", 0.1864, 0.0618, 0.5305], ["O", "4e", 0.2023, 0.7355, 0.1656], ["O", "4e", 0.2025, 0.1924, 0.1654], ["O", "4e", 0.4672, 0.0974, 0.766], ["O", "4e", 0.4717, 0.7281, 0.4073], ["O", "4e", 0.4924, 0.1029, 0.3867]], "relaxed_in": "r²SCAN+rVV10", "starting_structure": "a calculated one from the Materials Project"}, "ground_state": {"method": "r²SCAN+rVV10", "program": "our DFT code", "energy_above_hull_meV_per_atom": 0, "magnetic_order": "none"}, "notes_on_the_results": {"notes": ["Charges from +4 to −2 were calculated, in a supercell of 104 atoms whose images lie 9.9 Å apart. There, at one mean-value k-point, away from Γ, VASP relaxed 23 defect structures with PBEsol, and then, with r²SCAN+rVV10, the best at each charge that the defect held. A relaxation stops, often at its first step in the second functional, once it is predicted to gain under 4 meV more in the first or 8 meV in the second, and that gain is counted. One that runs out of steps may have up to 50 meV left. The size correction (after Kumagai and Oba) uses a static permittivity of 5 to 26 by axis. Of three sites it is on the one that is lowest at a charge of −2, by 0.11 and 1.19 eV in PBEsol. Its other charges were started only there, and on another site its levels may differ. Of the nine sites that O has, only three were calculated.", "Aligned by the mean electrostatic potential, HSE06's valence-band top lies 0.55 eV below r²SCAN+rVV10's, and its conduction-band bottom 0.56 eV above r²SCAN+rVV10's, whose gap is 2.20 eV with the supercell's settings. Unless it is said below, a deep level stays put while those edges move, so its depth changes by that edge's shift.", "The formation energies and levels are from single points in our DFT code with r²SCAN+rVV10, at the same k-point, on the structures that VASP relaxed: the perfect cell's and the defect's at charges of +4, +3, +2, +1, 0, −1 and −2, and also as the trapped electron distorts it. The elements' energies are our DFT code's too, as the chemical potentials are. The structures, the spins, the orbitals that decide which states count and the relaxation that follows a capture are VASP's. So are r²SCAN's own gap and band edges above, and the energy by which the perfect crystal traps a carrier, which therefore compares only roughly with the energies here.", "At the level (+2/+1) the electron is localised on a single V (one with 6 O neighbours). Its energy is taken from the orbital that it fills, in the distorted cell with that orbital empty, since r²SCAN would spread it out, and moves with the conduction-band bottom from r²SCAN to HSE06. The level (+1/0) isn't settled, since if the localised electron comes out too deep, it comes out too near the conduction band.", "At a charge of −2, it has 1 Se at 1.68 Å and 1 V at 1.99 Å, where O had 1 Se at 1.73 Å and 1 V at 1.89 Å, and one O atom has moved 0.8 Å away from the defect's site. At a charge of 0, it has 1 O at 1.41 Å, 1 Se at 1.89 Å and 1 V at 1.90 Å, where O had 1 Se at 1.73 Å and 1 V at 1.89 Å, and lies 0.9 Å off the site. At a charge of +2, it has 1 O at 1.18 Å and 1 V at 2.02 Å, where O had 1 Se at 1.73 Å and 1 V at 1.89 Å (of which 1 Se is now 2.18 Å away), and lies 0.6 Å off the site, and one O atom has moved 1.8 Å off its site. At a charge of +4, it has 1 O at 1.14 Å, where O had 1 Se at 1.73 Å and 1 V at 1.89 Å (of which 1 V is now 2.26 Å away and 1 Se is now 3.43 Å away), and lies 1.2 Å off the site, and 2 O atoms have moved 0.8 to 1.0 Å off their sites. At a charge of +1 the defect has the localised electron. 74% of its orbital is on one V. The V's 6 bonds to O, of 1.72 to 2.15 Å, change by between −0.04 and +0.09 Å.", "At a charge of −2, but for the move of the conduction-band bottom to HSE06's, electrons are bound hardly more deeply than in the perfect crystal, if at all, and may lie on the host. So that charge isn't counted. By this method an electron also traps itself in the perfect crystal, by 0.43 eV, so no more than the rest of its depth binds it to the defect. Whether a charge more negative than 0 is stable isn't known, since that turns on an energy that this method can't give.", "These numbers aren't settled, and are only for information. With the Fermi level at the valence-band top, the formation energy came out at 10.16 eV at a charge of −1 and 12.93 eV at −2. Counted from the valence-band top, the runs put the level (+1/0) at 2.99 eV and the level (0/−2) at 3.15 eV.", "O₂ is taken as no richer than at 1000 K and 1 bar, and all else is at 0 K. With the Fermi level near enough to the valence-band top its energy may be below zero, and if so it would form until it had pushed the Fermi level back.", "The size correction reaches 2.0 eV, so the energy at a charge of +4 is less sure. No charge more positive than +4 was calculated, though it may reach one, so a level may be missing, and the formation energy too high. Only the nearest neighbours are listed, so longer bonds may be left out. In such a compound of V, HSE06's gap may be too wide as well as too narrow, and the levels' depths err with it. The edges' error also passes into the formation energies of charged states, and of those with a shallow or localised carrier.", "At one or more charges, the potentials at the distant atoms, on which the correction for the supercell's size is aligned, disagree among themselves. So that correction is unusually uncertain there, and the values that it's likeliest to spoil aren't given.", "With two or more holes, this defect may have a lower structure than the search found, since the atoms around it can then bond or move in more ways than were tried. So the values that this is likeliest to change aren't given, and the others are for the structures that were found.", "The remaining notes are on the crystal's structure and ground state.", "Learned potentials relaxed some other structures of this formula and put them higher, and DFT didn't calculate them, so one may still be lower."]}, "run_times": {"this_property": ["Our DFT code, r²SCAN single point, 2 runs (52 atoms): 10 s (18 k-points) and 24 s (72 k-points) on 16 vCPUs (AMD EPYC).", "Our DFT code, r²SCAN single point with band energies, 3 runs (52 atoms): from 13 s (18 k-points, bands at 5 k-points) to 37 s (18 k-points, bands at 66 k-points) on 16 vCPUs (AMD EPYC), summing to 64 s.", "Our DFT code, HSE06 single point (52 atoms, 18 k-points): 4.8 min on 32 vCPUs (AMD EPYC).", "Our DFT code, r²SCAN DFPT Γ-point phonons, permittivity and Born charges with their ground state (52 atoms, 24 k-points, further k-points of its own for the field's response): 5.8 min on 16 vCPUs (AMD EPYC).", "pydefect, finite-size charge corrections, 31 runs: 2 to 10 s each on 4 vCPUs (AMD EPYC), summing to 1.9 min.", "Our DFT code, r²SCAN+rVV10 single point, 9 runs (104 atoms, 1 k-point): from 37 s (charged cell) to 83 s (spin-polarised, charged cell) on 4 vCPUs (Intel Xeon), summing to 8.4 min.", "Our DFT code, r²SCAN+rVV10 single point with band energies, 2 runs (52 atoms, 32 k-points): 68 s (bands at 4 k-points) and 2.6 min (bands at 12 k-points) on 4 vCPUs (Intel Xeon).", "Its runs, timed or not, include those on the perfect crystal, and any on an element, but not those behind its hull of competing phases."]}}